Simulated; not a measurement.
{"formula": "ScHfIrPt", "space_group": "F-43m", "property": "plasma frequency and Fermi velocity", "method": {"name": "r²SCAN", "program": "The DFT code and BoltzTraP2 26.3.1", "known_error": "In our tests on 28 metals, its plasma frequencies missed the measured ones by 13% in the median and were mostly too high, most of all in the magnets Fe and FeSn, at 1.7 and 2.6 times the measured."}, "notes": ["BoltzTraP2 interpolated the bands from 104 irreducible k-points. The sums over the Fermi surface are at 300 K, without spin–orbit coupling. The plasma frequency is Drude's, unscreened. All electrons are taken to have one mean free path λ, which isn't calculated. Correlations that make electrons heavier are left out."], "values": {"plasma_frequency_eV": 6.42, "rms_fermi_velocity_1e5_m_per_s": 6.53, "resistivity_times_mean_free_path_1e-16_ohm_m2": 8.04}, "structure": {"cell": {"a": 6.547}, "sites": [["Sc", "4a", 0, 0, 0], ["Hf", "4b", 0.5, 0.5, 0.5], ["Ir", "4c", 0.25, 0.25, 0.25], ["Pt", "4d", 0.75, 0.75, 0.75]], "relaxed_in": "r²SCAN", "starting_structure": "a calculated one from the Alexandria database"}, "ground_state": {"method": "r²SCAN", "program": "dft", "energy_above_hull_meV_per_atom": 100, "magnetic_order": "none"}, "notes_on_the_results": {"notes": ["On their own k-mesh, these sums have 0.65 states per eV and atom at the Fermi level."]}, "run_times": {"this_property": ["r²SCAN single point with band energies, 3 runs (4 atoms, 9×9×9 k-mesh): from 10 s (bands at 45 k-points) to 35 s (bands at 320 k-points) on 4 vCPUs, summing to 55 s.", "BoltzTraP2, band interpolation and Boltzmann transport, 2 runs (4 atoms, 4 bands): 12 s (45 irreducible k-points) and 12 s (104 irreducible k-points) on 4 vCPUs (Intel Xeon).", "Together these used 5.3 vCPU-minutes."]}}